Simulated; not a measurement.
{"formula": "Sc6AsP2S3", "space_group": "C2/m", "property": "plasma frequency and Fermi velocity", "method": {"name": "r²SCAN", "program": "The DFT code and BoltzTraP2 26.3.1", "known_error": "In our tests on 28 metals, its plasma frequencies missed the measured ones by 13% in the median and were mostly too high, most of all in the magnets Fe and FeSn, at 1.7 and 2.6 times the measured."}, "notes": ["BoltzTraP2 interpolated the bands from 12178 irreducible k-points. The sums over the Fermi surface are at 300 K, without spin–orbit coupling. The plasma frequency is Drude's, unscreened. All electrons are taken to have one mean free path λ, which isn't calculated. Correlations that make electrons heavier are left out."], "values": {"plasma_frequency_eV": 4.44, "rms_fermi_velocity_1e5_m_per_s": 6.18, "resistivity_times_mean_free_path_1e-16_ohm_m2": 16.2, "lowest_plasma_frequency_eV": 3.99, "highest_plasma_frequency_eV": 4.78, "resistivity_times_mean_free_path_along_best_axis_1e-16_ohm_m2": 14.3, "resistivity_times_mean_free_path_along_worst_axis_1e-16_ohm_m2": 18.9}, "structure": {"cell": {"a": 16.331, "b": 3.74, "c": 7.505, "beta": 103.34}, "sites": [["Sc", "4i", 0.1681, 0, 0.0932], ["Sc", "4i", 0.1694, 0, 0.5779], ["Sc", "4i", 0.497, 0, 0.7459], ["As", "2a", 0, 0, 0], ["P", "4i", 0.3331, 0, 0.6659], ["S", "2c", 0, 0, 0.5], ["S", "4i", 0.3341, 0, 0.1662]], "relaxed_in": "r²SCAN", "starting_structure": "a calculated one from the Alexandria database"}, "ground_state": {"method": "r²SCAN", "program": "dft", "energy_above_hull_meV_per_atom": 5, "magnetic_order": "none"}, "notes_on_the_results": {"notes": ["The plasma frequency is 4.78 eV at 4° from the normal to the bc plane, 4.51 along b and 3.99 at 4° from c, with a root mean square of 4.44. On their own k-mesh, these sums have 0.37 states per eV and atom at the Fermi level.", "The resistivity times λ is 14.3 × 10⁻¹⁶ Ω m² at 7° from the normal to the bc plane, 16.0 along b and 18.9 at 7° from c, with a harmonic mean of 16.2."]}, "run_times": {"this_property": ["r²SCAN single point with band energies, 20 runs (12 atoms, 240 k-points): from 13 s (bands at 112 k-points) to 55 s (bands at 1,739 k-points) on 16 vCPUs (AMD EPYC), summing to 11 min.", "BoltzTraP2, band interpolation and Boltzmann transport, 4 runs (12 atoms, 5 bands): from 4 s (112 irreducible k-points) to 14 s (2,018 irreducible k-points) on 4 vCPUs (AMD EPYC), summing to 28 s.", "BoltzTraP2, band interpolation and Boltzmann transport, 2 runs (12 atoms, 5 bands): 77 s (5,772 irreducible k-points) and 7.6 min (12,178 irreducible k-points) on 32 vCPUs.", "Together these used 7.6 vCPU-hours."]}}